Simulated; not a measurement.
{"series": "addition to dangling bonds, as the face changes (reaction: SiCl₂(g) → SiCl₂*; crystal: 4H-SiC; cover of the other sites: H; site: an atom of a step's edge and a top atom bonded to it)", "what_changes": "the face", "about": "These values are gathered from the members' own records, and the series may have further members that aren't given here. A pair of members is compared in the methods that have both. The methods disagree on it if two put it in opposite orders, each by more than any stated margin, and it's otherwise too close to tell if one is within that margin. Signs are counted likewise. A percentage is null where the mean size is within the margin. Agreement between methods doesn't show that they're right.", "quantities": [{"quantity": "the reaction energy, in eV", "methods_and_checks": [{"for": ["(000-1) with bilayer steps, at an atom of a step's edge and a top atom bonded to it (bare Si and bare C)"], "about": "Plane-wave PAW DFT on slabs in the DFT code, with no zero-point terms. A learned potential proposed the structures, r²SCAN+rVV10 converged them, and any other method is a single point on those. This sort of step missed our check against measurements. Against the measured activation energy of acetylene's sticking on Si(001), with zero-point terms added and the lowest of our mechanisms, r²SCAN+rVV10 was 0.50 eV too low (311% of its size). On the same structures the error was 0.48 eV (302%) in HSE06-D3(BJ), 0.41 eV (255%) in rev-vdW-DF2, 0.01 eV (6%) in RPBE. An apparent activation energy of sticking is only a rough measure of the saddle's energy from the gas. RPBE has no dispersion term, so can put a state that dispersion binds, as it does a large adsorbed molecule, far too high. The methods' agreement is therefore also counted without it. A value “on a cluster” is a hybrid's on the slab, corrected to the named method on a cluster that is cut from it, and so isn't independent of that hybrid's."}, {"for": ["(0001) with bilayer steps, at an atom of a step's edge and a top atom bonded to it (bare C and bare Si)"], "about": "Plane-wave PAW DFT on slabs in the DFT code, with no zero-point terms. A learned potential proposed the structures, r²SCAN+rVV10 converged them, and any other method is a single point on those. This sort of step missed our check against measurements. Against the measured activation energy of acetylene's sticking on Si(001), with zero-point terms added and the lowest of our mechanisms, r²SCAN+rVV10 was 0.50 eV too low (311% of its size). On the same structures the error was 0.48 eV (302%) in HSE06-D3(BJ), 0.41 eV (255%) in rev-vdW-DF2, 0.01 eV (6%) in RPBE. An apparent activation energy of sticking is only a rough measure of the saddle's energy from the gas. RPBE has no dispersion term, so can put a state that dispersion binds, as it does a large adsorbed molecule, far too high. The methods' agreement is therefore also counted without it."}], "members": [{"member": "(000-1) with bilayer steps, at an atom of a step's edge and a top atom bonded to it (bare Si and bare C)", "r²SCAN+rVV10": -2.56, "HSE06-D3(BJ)": -2.73, "rev-vdW-DF2": -2.21, "RPBE": -1.56, "ωB97M-V on a cluster": -2.37}, {"member": "(0001) with bilayer steps, at an atom of a step's edge and a top atom bonded to it (bare C and bare Si)", "r²SCAN+rVV10": -2.33, "HSE06-D3(BJ)": -2.52, "rev-vdW-DF2": -1.99, "RPBE": -1.25, "ωB97M-V": -2.11}], "agreement": {"margin": 0.03, "all methods but RPBE and ωB97M-V on a cluster": {"on_each_member's_sign": {"agree": 2, "disagree": 0}, "on_each_pair's_order": {"agree": 1, "disagree": 0}}, "all methods": {"on_each_member's_sign": {"agree": 2, "disagree": 0}, "on_each_pair's_order": {"agree": 1, "disagree": 0}}, "HSE06-D3(BJ) against r²SCAN+rVV10": {"on_each_member's_sign": {"agree": 2, "disagree": 0}, "on_each_pair's_order": {"agree": 1, "disagree": 0}, "mean_difference": -0.18, "mean_absolute_difference_as_percent_of_the_mean_size": 7.4, "mean_absolute_difference_in_changes_between_members_as_percent_of_their_mean_size": 8.7}, "rev-vdW-DF2 against r²SCAN+rVV10": {"on_each_member's_sign": {"agree": 2, "disagree": 0}, "on_each_pair's_order": {"agree": 1, "disagree": 0}, "mean_difference": 0.345, "mean_absolute_difference_as_percent_of_the_mean_size": 14.1, "mean_absolute_difference_in_changes_between_members_as_percent_of_their_mean_size": 4.3}, "RPBE against r²SCAN+rVV10": {"on_each_member's_sign": {"agree": 2, "disagree": 0}, "on_each_pair's_order": {"agree": 1, "disagree": 0}, "mean_difference": 1.04, "mean_absolute_difference_as_percent_of_the_mean_size": 42.5, "mean_absolute_difference_in_changes_between_members_as_percent_of_their_mean_size": 34.8}}}]}